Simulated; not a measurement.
{"formula": "La2NiSe", "space_group": "Cmcm", "property": "orbital make-up of the electronic states", "method": {"name": "r²SCAN+rVV10, with Löwdin's projections of the states", "program": "our DFT code", "known_error": "In our tests on 61 crystals, our DFT code and VASP agreed within 0.05 eV on a centre and 1 point on a share nine times in ten, but another choice of orbitals often changes a share by 10 to 60% of itself, and typically moves a centre by 0.1 eV, or by 0.3 for an early metal's d and 0.7 for a metal's p."}, "notes": ["Our DFT code projects the states on free atoms' orbitals, made orthogonal by Löwdin's method, and our own script averages over energy, so counts and shares are approximate.", "A shell's centre is the mean energy of the middle 80% of its filled states, over all its element's atoms, and its marks are the means around their 10% and 90% points. Its count includes its share of the bonds, so a formally empty shell has one too.", "Energies are from the Fermi level, and states are counted down to −12 eV, or −17 for La 5d and Se 4p. A shell may have gaps between its marks, so its centre is a mean and needn't be a level. Weight in a distant band can pull a mark far out, and the centre too.", "Densities of states are of both spins, and are converged to about 5%, except beside narrow peaks and in dips. Those at the Fermi level are averaged over about 0.1 eV, so beside a steep edge they take in its tail.", "The rest of the states lies in shells that aren't named, such as most elements' outer s, or in no orbital, as between the atoms. Most metals' empty p shells aren't projected on, so their neighbours' counts and shares take in part of that weight.", "The d shell of La is wide enough to take in part of the neighbours' states, so its weight in the filled states and at the Fermi level can be too high.", "The f shell of La is empty in the free atom, so its count is mixed in from other states, and its weight in the filled states and at the Fermi level depends much on the projection.", "These states are calculated without spin–orbit coupling, which would split Se 4p."], "structure": {"cell": {"a": 4.059, "b": 23.199, "c": 4.389}, "sites": [["La", "4c", 0, 0.0583, 0.25], ["La", "4c", 0, 0.3203, 0.25], ["Ni", "4c", 0, 0.4666, 0.25], ["Se", "4c", 0, 0.1895, 0.25]], "relaxed_in": "r²SCAN+rVV10", "starting_structure": "a calculated one from the Alexandria database"}, "values": {"filled_shells": {"La 5d": {"electrons_per_atom": 2.2, "centre_eV": -2.37, "lower_mark_eV": -6.4, "upper_mark_eV": -0.3}, "La 4f": {"electrons_per_atom": 0.2, "centre_eV": -1.99, "lower_mark_eV": -4.3, "upper_mark_eV": -0.2}, "Ni 3d": {"electrons_per_atom": 8.9, "centre_eV": -1.66, "lower_mark_eV": -2.3, "upper_mark_eV": -1.0}, "Se 4p": {"electrons_per_atom": 4.4, "centre_eV": -4.31, "lower_mark_eV": -5.1, "upper_mark_eV": -3.5}}, "states_at_the_fermi_level_per_eV_per_atom": 0.61, "mean_states_per_eV_per_atom_in_ranges_from_the_fermi_level": {"−1.5 to 0 eV": 1.05, "−0.3 to 0 eV": 0.66, "0 to 0.3 eV": 0.59, "0 to 1.5 eV": 0.98}, "shares_at_the_fermi_level_percent": {"La 5d": 65, "Ni 3d": 12, "La 4f": 7, "Se 4p": 2, "the rest": 14}, "states_at_the_fermi_level_per_eV_per_atom_of_its_element": {"La 5d": 0.79, "La 4f": 0.089, "Ni 3d": 0.29, "Se 4p": 0.045}}, "ground_state": {"method": "r²SCAN+rVV10", "program": "our DFT code", "energy_above_hull_meV_per_atom": 72, "magnetic_order": "none"}, "notes_on_the_results": {"notes": ["Within 1.5 eV of the Fermi level the density of states, per eV and atom and averaged over about 0.1 eV, is highest (2.29) at −1.45 eV. It stays above half of that from −2.28 to −0.93 eV, which reaches beyond those 1.5 eV. Within 1.5 eV of the Fermi level it is lowest (0.23) at −0.70 eV."]}, "run_times": {"this_property": ["Our DFT code, r²SCAN+rVV10 single point with density of states (8 atoms, 648 k-points, 4,335-point k-mesh for the density of states): 65 s on 16 vCPUs (AMD EPYC)."]}}